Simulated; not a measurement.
{"formula": "FeSO3", "space_group": "Pnma", "property": "effective masses", "method": {"name": "r²SCAN+U without spin–orbit coupling or phonons, as the bare bands' conductivity masses, averaged over each edge's carriers at 300 K", "program": "The DFT code and BoltzTraP2 26.3.1"}, "notes": ["A carrier's mass is the harmonic mean over directions.", "The distance to the next band is the least at one k-point, among the states within 0.1 eV of the edge.", "The moments are held in their order, which a real crystal may have lost at 300 K. Another order, even of nearly the same energy, can halve or double a heavy mass.", "These masses can depend strongly on the U, and with the same U two codes differed by a quarter in one of our tests. Real carriers in such a crystal may hop as small polarons, which are left out.", "Coordinates of k are in the reciprocal axes of the conventional cell.", "The remaining notes are on the crystal's structure and ground state.", "In our tests on oxides, the gap in r²SCAN with a U missed measured ones by 0.5 eV on average, and was about as often too wide as too narrow.", "r²SCAN+U can choose the wrong magnetic order, or give one to a crystal that really has none."], "caution": "Some of these results are doubtful; see the notes after them.", "structure": {"cell": {"a": 6.104, "b": 7.612, "c": 4.868}, "sites": [["Fe", "4a", 0, 0, 0], ["S", "4c", 0.0568, 0.25, 0.4815], ["O", "4c", 0.0813, 0.25, 0.7983], ["O", "8d", 0.1897, 0.0883, 0.3837]], "relaxed_in": "r²SCAN+U (U = 2.5 eV on Fe)", "starting_structure": "a calculated one from the Open Quantum Materials Database"}, "values": {"electron_mass_mₑ": 5.8, "electron_masses_by_direction_mₑ": {"along c": 4.1, "along b": 5.4, "along a": 12}, "electron_density_of_states_mass_mₑ": 5.4, "effective_density_of_conduction_states_at_300_K_per_cm3": 3.1e+20, "conduction_bottom_at": "zone-boundary point k = (0, 0.5, 0.5)", "distance_to_the_next_conduction_band_of_its_spin_eV": 0.03, "hole_mass_mₑ": 5.4, "hole_masses_by_direction_mₑ": {"along c": 2.9, "along a": 7.9, "along b": 12}, "hole_density_of_states_mass_mₑ": 6.3, "effective_density_of_valence_states_at_300_K_per_cm3": 4e+20, "valence_top_at": "Γ", "distance_to_the_next_valence_band_of_its_spin_eV": 0.0}, "ground_state": {"method": "r²SCAN+U", "program": "dft", "energy_above_hull_meV_per_atom": 105, "magnetic_order": "antiferromagnetic"}, "notes_on_the_results": {"notes": ["The remaining notes are on the crystal's structure and ground state.", "Another structure of this formula, a measured one (COD 2106264) in space group R-3, lies 20 meV per atom below the crystal."], "on_the_method": {"known_error": "We have no test on magnets or on bands as narrow as its electrons' and holes', whose masses depend strongly on the functional and the U, and whose real carriers often hop as small polarons."}}, "run_times": {"this_property": ["r²SCAN+U single point with band energies, 6 runs (20 atoms, 160 k-points, spin-polarised): from 16 s (bands at 1 k-point) to 44 s (bands at 320 k-points) on 16 vCPUs (AMD EPYC), summing to 2.9 min.", "BoltzTraP2, band interpolation and Boltzmann transport (20 atoms, 12 bands, 437 irreducible k-points): 7 s on 4 vCPUs (AMD EPYC).", "Together these used 46 vCPU-minutes."]}}